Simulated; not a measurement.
{"formula": "CrCoP2", "space_group": "Pmn2_1", "property": "relaxed structure and formation energy", "method": {"name": "r²SCAN", "program": "dft", "known_error": "On magnetic metals in our tests, it missed measured formation enthalpies by 0.08 eV per atom and volumes by 2% on average. Its competing phases and elements may have used any of our builds. Put on one zero, their energies agreed within 0.13 meV per atom in nine of ten, but about one magnetic run in fifty ended in another state."}, "notes": ["A learned potential took the relaxation's first steps, and DFT finished it. No distortion of lower symmetry was looked for, except any that an order of spins or orbitals brings, so the crystal may be unstable against one.", "The hull is built from a list of measured and predicted phases of these elements, in the same method. Most of those were relaxed by a learned potential and then loosely by DFT, which in a few left the potential's cell as it was.", "In our tests the cohesive energies of 22 transition metals missed by 0.4 eV per atom on average, and a compound carries its elements' errors in proportion.", "The states at the Fermi level are averaged over about 0.1 eV.", "A label such as P1 counts that element's sites, in the structure's order.", "r²SCAN puts the magnetic metals Cr, Fe and Co too low in energy beside many of their compounds, so one that has been made can seem unstable, most of all where that element is among its competing phases. In our tests, the formation energies of CoSb, Co₂P, Zr₂Co, HfCo₂, FeGe, FeSi and Cr₃Si lay about 0.1 to 0.2 eV per atom above measured ones, but those of Pt's alloys with Cr or Fe (CrPt₃, FePt, FePt₃ and Fe₃Pt) lay about as far below.", "r²SCAN can give a metal moments that are too large, or that the real one lacks, and can choose the wrong order."], "caution": "Some of these results are doubtful; see the notes after them.", "values": {"formation_energy_eV_per_atom": -0.498, "energy_above_hull_meV_per_atom": 47, "cohesive_energy_eV_per_atom": 4.24, "band_gap_eV": 0.0, "states_at_fermi_level_per_eV_per_atom": 0.35, "unenhanced_sommerfeld_coefficient_mJ_per_K2_per_mol_of_atoms": 0.83, "density_g_per_cm3": 5.81, "volume_Å3_per_atom": 12.35, "magnetic_order": "ferromagnetic", "kind_of_order_is_decided_in_this_method": false, "net_moment_μB_per_formula_unit": 2.19, "dimensions_of_bonding": 3, "is_polar": true, "nearest_neighbours_Å": {"Cr–P": 2.25, "Co–P": 2.29}, "neighbours": {"Cr": "6 P at 2.25 to 2.41 Å and 4 Co (1 at 2.59, 1 at 2.67 and 2 at 2.86 Å) [CrP₆ octahedron, angles 71 to 105°]", "Co": "6 P at 2.29 to 2.41 Å and 4 Cr (1 at 2.59, 1 at 2.67 and 2 at 2.86 Å) [CoP₆ octahedron, angles 71 to 104°]", "P1": "3 Co (2 at 2.29 and 1 at 2.30 Å), 3 Cr (1 at 2.36 and 2 at 2.41 Å) and 2 P at 2.73 Å", "P2": "3 Cr (1 at 2.25 and 2 at 2.35 Å), 3 Co (2 at 2.38 and 1 at 2.41 Å) and 2 P at 2.73 Å"}, "shortest_distances_of_other_pairs_Å": {"Cr–Cr": 3.32, "Co–Co": 3.32}, "lowest_mixture_of_other_formulas": [{"formula": "CoP2", "space_group": "P2_1/c", "share_of_atoms": 0.375, "formation_energy_eV_per_atom": -0.519, "structure_is_from": "the Materials Project"}, {"formula": "CrCoP", "space_group": "Pnma", "share_of_atoms": 0.375, "formation_energy_eV_per_atom": -0.555, "structure_is_from": "the Materials Project"}, {"formula": "CrP", "space_group": "Pnma", "share_of_atoms": 0.25, "formation_energy_eV_per_atom": -0.571, "structure_is_from": "the Materials Project"}], "energy_above_that_mixture_meV_per_atom": 47}, "structure": {"cell": {"a": 3.321, "b": 5.146, "c": 5.78}, "sites": [["Cr", "2a", 0, 0.2431, 0], ["Co", "2a", 0, 0.751, 0.0967], ["P", "2a", 0, 0.0684, 0.3776], ["P", "2a", 0, 0.5487, 0.7211]], "relaxed_in": "r²SCAN", "before_relaxation": {"source": "a calculated one from the Open Quantum Materials Database", "space_group": "Pmn2_1", "cell": {"a": 3.081, "b": 5.232, "c": 5.87}, "sites": [["Cr", "2a", 0, 0.2428, 0], ["Co", "2a", 0, 0.7475, 0.1023], ["P", "2a", 0, 0.0645, 0.3681], ["P", "2a", 0, 0.5543, 0.7326]]}}, "notes_on_the_results": {"notes": ["Another state ties with parallel spins, which are shown by convention.", "Through its 6 P, Cr shares faces with 2 Co, edges with 2 Cr and 4 Co, and corners with 8 Cr (Cr–P–Cr 122 to 135°) and 4 Co. Through its 6 P, Co shares faces with 2 Cr, edges with 4 Cr and 2 Co, and corners with 4 Cr and 8 Co (Co–P–Co 124 to 133°).", "The formation energy is relative to antiferromagnetic bcc Cr, ferromagnetic fcc Co (lower in r²SCAN than its usual form) and black P (measured enthalpies usually start from red P or else from white P, which lies higher).", "Another structure of this formula, one built by analogy with a form of MnCoP₂, in space group Pmc2_1, lies 14 meV per atom below the crystal. That structure has a formation energy of −0.512 eV per atom and 12.0 Å³ per atom, and is listed with 8 atoms in its primitive cell. On its own mesh of k-points, that structure's gap is zero in r²SCAN (a full calculation may find another magnetic order, and a gap that differs by about 1 eV).", "The magnetic order is undecided, since the lowest states are too close to rank with confidence."]}, "run_times": {"relaxation_and_ground_state": ["The learned potential PET-OMat, first guess at the structure, which DFT may not use (8 atoms): 10 s on 4 vCPUs (AMD EPYC).", "r²SCAN single point, 20 runs: from 11 s (8 atoms, 320 k-points, light settings) to 25 s (8 atoms, 320 k-points, spin-polarised, light settings) on 4 vCPUs (AMD EPYC), summing to 5.2 min.", "r²SCAN single point, 27 runs (spin-polarised): from 11 s (16 atoms, 162 k-points, light settings) to 95 s (32 atoms, 384 k-points) on 16 vCPUs (AMD EPYC), summing to 11 min.", "r²SCAN relaxation, 9 runs (spin-polarised): from 16 s (8 atoms, 360 k-points, 9 steps) to 87 s (32 atoms, 100 k-points, 8 steps) on 16 vCPUs, summing to 6.4 min.", "r²SCAN single point with band energies (8 atoms, 840 k-points, bands at 360 k-points, spin-polarised): 26 s on 16 vCPUs (AMD EPYC).", "Together these used 5.1 vCPU-hours."]}}